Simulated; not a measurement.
{"material": "NbRh3", "space_group": "P6_3/mmc (194)", "method": "Plane-wave PAW DFT in our DFT code, on a perfect, fully ordered crystal, which may really be disordered, or stable only at another pressure or temperature. The main method, r²SCAN, relaxed it at 0 K within its space group, and searched its primitive cell for a lower electronic or magnetic state. Its Fermi surface is in r²SCAN, PBEsol, LAK (the meta-GGA of Lebeda, Aschebrock and Kümmel), HSE06 and r²SCAN with spin–orbit coupling, all from that structure and any moments, with no further search. Spin–orbit coupling is left out unless it's named. The interpolated bands were cut into sheets at a row of energies, for a thermal mean at 295 K, and Chambers's formula was summed over the electrons' semiclassical orbits on them, without magnetic breakdown. Except in any section on phonons, the scattering isn't calculated. Every state is assumed to have either the same mean free path λ or the same relaxation time, whose size then cancels from the weak-field Hall coefficient. In r²SCAN, PBEsol, LAK, HSE06 and r²SCAN with spin–orbit coupling the sheets are the program's coarser ones, since the run with the usual ones failed. The Hall tensors for assumed scattering in r²SCAN, PBEsol, LAK, HSE06 and r²SCAN with spin–orbit coupling, at 295 K, and any bands' parts of them, come instead from further runs, in which our own code summed the weak-field limit of Chambers's formula over the sheets' triangles, with no orbits. Those sheets were cut at the usual accuracy, though in PBEsol and r²SCAN with spin–orbit coupling without the program's optional refinement.", "definitions": "The Hall tensor R is that of E = (R B) × J, and is negative for electrons. Its mean is a third of its trace. The Hall density is 1/|eR|, from that mean, and counts the carriers only for a single round pocket. ρλ is the resistivity times an equal path, and its mean is that of the mean conductivity. The Hall mobility is the size of the mean R over the mean resistivity, so in an anisotropic metal it mixes directions. It's left out where the anisotropy is extreme, or puts it above the mobility for every choice of axes. The ballistic conductance is per area of the named plane. x lies along a, y in the plane of a and b, and z at right angles to both.", "tests": "Our tests, as shares of a Hall tensor's largest component (or of 0.5e-10 m³/C, if that is more), for assumed scattering: in the main method, finer meshes and sheets moved about 4,000 metals' tensors at 0 K by a median 0.3%, about one in 100 by over 10%, and the worst by 56%. Our own sum over the triangles stands in for the orbits where the usual sheets failed, where ρλ differs over tenfold between directions, or where the tensors at 0 and 295 K lie very far apart. In PBEsol, VASP with BoltzTraP2 repeated 131 cells of up to 8 atoms within a median 2.5% for equal paths and 5% for equal times, though a tenth were over about 20% off, and the worst 73%. The finer settings moved the mean transverse magnetoresistance at 100 T nm by a median 0.3% of itself and up to 20%, where it's over 0.001%. HSE06's k-mesh is twice as coarse as the others', and neither it nor the phonons' meshes were tested.", "lab_check": "Our Hall coefficients missed their lab check, which was fixed beforehand for equal paths. In 15 nonmagnetic compounds at room temperature, two of them silicides and none an aluminide, the main method's differed from the measured ones by a median 59%, with one sign wrong, and 5 of 14 elements' signs were wrong too. For equal times the compounds' differed by 57%, with no sign wrong. With the phonons' own scattering they differed by 39%, with no sign wrong, in the 14 that gave a value. Most of the measurements are of films or were read off figures, and three doubtful ones were left out. Other studies of three of our worst misses, which we looked for only afterwards, differ from those used by up to tenfold and lie nearer to ours, so these figures may overstate our errors up to twofold.", "series": ["The Nb–Rh system: Hall coefficients", "Crystals in P6_3/mmc with 6 Rh and 2 X in the primitive cell: Hall coefficients"], "doubts": ["Some of these results are doubtful; see the notes after them."], "with_the_phonons'_scattering": {"method": "The linearised Boltzmann equation was solved at 295 K, at each functional's own 0 K lattice and without spin–orbit coupling, with harmonic phonons and their couplings from density-functional perturbation theory. It leaves out thermal expansion, anharmonicity, defects and all other scattering. The mean free path is ρλ over the resistivity, averaged over three axes.", "by_method": {"r²SCAN": {"Hall_coefficient_1e-10_m3_C": {"field along a": 2.94, "field along c": 5.79, "mean": 3.89}, "resistivity_uohm_cm": {"along a": 11.1, "along c": 10.1, "mean": 10.8}, "mean_free_path_nm": 8.61, "Hall_mobility_cm2_V_s": 36.0, "cell_lengths_A": [5.503, 5.503, 4.409]}}, "the_resistivity's_lab_check": "This method missed its lab check. At room temperature the main method differed from the measured phonon-limited resistivities of 10 compounds by a factor of 1.6 on average (7 too low). Studies of one compound can differ by 70%. It differed from 16 less certain values, most of which include defects' resistance, by a factor of 1.9 on average (15 too low)."}, "Hall_coefficient_at_295_K_for_assumed_scattering_1e-10_m3_C": {"r²SCAN": {"equal_mean_free_paths": {"field along a": 0.508, "field along c": 2.85, "mean": 1.29}, "equal_relaxation_times": {"field along a": 1.96, "field along c": 4.64, "mean": 2.85}}, "PBEsol": {"equal_mean_free_paths": {"field along a": 0.518, "field along c": 2.87, "mean": 1.3}, "equal_relaxation_times": {"field along a": 1.98, "field along c": 4.62, "mean": 2.86}}, "LAK": {"equal_mean_free_paths": {"field along a": 0.502, "field along c": 2.85, "mean": 1.28}, "equal_relaxation_times": {"field along a": 1.95, "field along c": 4.67, "mean": 2.86}}, "HSE06": {"equal_mean_free_paths": {"field along a": 0.535, "field along c": 3.15, "mean": 1.41}, "equal_relaxation_times": {"field along a": 1.85, "field along c": 4.92, "mean": 2.88}}, "r²SCAN with spin–orbit coupling": {"equal_mean_free_paths": {"field along a": 0.421, "field along c": 2.89, "mean": 1.25}, "equal_relaxation_times": {"field along a": 1.92, "field along c": 4.63, "mean": 2.82}}}, "its_mean_for_equal_paths": {"sign": "All 5 methods with a value have it positive, though they share that assumption.", "range_across_methods_1e-10_m3_C": 0.16, "as_percent_of_their_mean_size": 12.0}, "from_that_mean": {"r²SCAN": {"sign": "as of holes", "Hall_density_1e22_per_cm3": 4.85, "Hall_density_per_atom": 0.7, "Hall_mobility_for_each_nm_of_path_cm2_V_s": 1.4}, "PBEsol": {"sign": "as of holes", "Hall_density_1e22_per_cm3": 4.79, "Hall_density_per_atom": 0.693, "Hall_mobility_for_each_nm_of_path_cm2_V_s": 1.4}, "LAK": {"sign": "as of holes", "Hall_density_1e22_per_cm3": 4.86, "Hall_density_per_atom": 0.703, "Hall_mobility_for_each_nm_of_path_cm2_V_s": 1.4}, "HSE06": {"sign": "as of holes", "Hall_density_1e22_per_cm3": 4.43, "Hall_density_per_atom": 0.641, "Hall_mobility_for_each_nm_of_path_cm2_V_s": 1.48}, "r²SCAN with spin–orbit coupling": {"sign": "as of holes", "Hall_density_1e22_per_cm3": 5.01, "Hall_density_per_atom": 0.725, "Hall_mobility_for_each_nm_of_path_cm2_V_s": 1.33}}, "by_band_in_r²SCAN_for_equal_paths": {"about": "The bands near the Fermi level, upwards in energy, but for those with next to no part. Two that a screw axis sticks together on a face of the zone count as one.", "bands": [{"percent_of_the_conductivity": 0.6, "part_of_the_mean_Hall_coefficient_1e-10_m3_C": 0.132}, {"percent_of_the_conductivity": 14.8, "part_of_the_mean_Hall_coefficient_1e-10_m3_C": 1.04}, {"percent_of_the_conductivity": 37.1, "part_of_the_mean_Hall_coefficient_1e-10_m3_C": 1.04}, {"percent_of_the_conductivity": 47.5, "part_of_the_mean_Hall_coefficient_1e-10_m3_C": -0.927}]}, "magnetoresistance": {"about": "The rise of the resistivity in a field, in % and to no finer than 0.001, for equal paths. It depends only on the field times the path. A mean is over fields and currents along x, y and z. These values have no lab check.", "transverse_mean": {"r²SCAN": {"100 T nm": 2.2, "1000 T nm": 34.0}, "PBEsol": {"100 T nm": 2.0, "1000 T nm": 34.0}, "LAK": {"100 T nm": 2.2, "1000 T nm": 35.0}, "HSE06": {"100 T nm": 2.2, "1000 T nm": 33.0}, "r²SCAN with spin–orbit coupling": {"100 T nm": 1.9, "1000 T nm": 33.0}}, "longitudinal_mean": {"r²SCAN": {"100 T nm": 0.43, "1000 T nm": 5.6}, "PBEsol": {"100 T nm": 0.42, "1000 T nm": 5.6}, "LAK": {"100 T nm": 0.44, "1000 T nm": 5.6}, "HSE06": {"100 T nm": 0.43, "1000 T nm": 5.5}, "r²SCAN with spin–orbit coupling": {"100 T nm": 0.35, "1000 T nm": 5.1}}, "in_r²SCAN_at_100_T_nm": {"field along x": {"current along x": 0.54, "current along y": 1.3, "current along z": 4.7}, "field along y": {"current along x": 1.3, "current along y": 0.55, "current along z": 4.7}, "field along z": {"current along x": 0.55, "current along y": 0.55, "current along z": 0.21}}}, "Fermi_surface": {"r²SCAN": {"rho_lambda_1e-16_ohm_m2": {"along a": 9.89, "along c": 8.11, "mean": 9.22}, "mean_speed_1e5_m_s": 5.47, "ballistic_conductance_1e15_S_m2": {"(0001)": 0.809, "(10-10)": 0.739, "(11-20)": 0.735, "(10-11)": 0.862}}, "PBEsol": {"rho_lambda_1e-16_ohm_m2": {"along a": 9.96, "along c": 8.14, "mean": 9.27}, "mean_speed_1e5_m_s": 5.25, "ballistic_conductance_1e15_S_m2": {"(0001)": 0.806, "(10-10)": 0.735, "(11-20)": 0.73, "(10-11)": 0.857}}, "LAK": {"rho_lambda_1e-16_ohm_m2": {"along a": 9.84, "along c": 8.06, "mean": 9.17}, "mean_speed_1e5_m_s": 5.49, "ballistic_conductance_1e15_S_m2": {"(0001)": 0.813, "(10-10)": 0.743, "(11-20)": 0.739, "(10-11)": 0.867}}, "HSE06": {"rho_lambda_1e-16_ohm_m2": {"along a": 10.4, "along c": 8.15, "mean": 9.52}, "mean_speed_1e5_m_s": 6.55, "ballistic_conductance_1e15_S_m2": {"(0001)": 0.799, "(10-10)": 0.706, "(11-20)": 0.702, "(10-11)": 0.84}}, "r²SCAN with spin–orbit coupling": {"rho_lambda_1e-16_ohm_m2": {"along a": 9.93, "along c": 8.38, "mean": 9.36}, "mean_speed_1e5_m_s": 5.36, "ballistic_conductance_1e15_S_m2": {"(0001)": 0.788, "(10-10)": 0.735, "(11-20)": 0.73, "(10-11)": 0.846}}}, "at_0_K": {"Hall_coefficient_1e-10_m3_C": {"r²SCAN": {"equal_mean_free_paths": {"field along c": 2.9, "mean": 1.51}, "equal_relaxation_times": {"field along a": 2.16, "field along c": 4.65, "mean": 2.99}}}, "largest_change_of_a_component_with_finer_meshes_and_sheets_in_r²SCAN": {"equal_mean_free_paths": {"1e-10_m3_C": 0.17, "percent_of_the_largest_component": 5.7}, "equal_relaxation_times": {"1e-10_m3_C": 0.069, "percent_of_the_largest_component": 1.5}}}, "copper_calculated_likewise": {"Hall_coefficient_at_295_K_1e-10_m3_C": {"with_the_phonons'_scattering": {"r²SCAN": -0.399, "PBEsol": -0.389, "RPBE": -0.477}, "equal_mean_free_paths": {"r²SCAN": -0.357, "PBEsol": -0.358, "LAK": -0.35, "HSE06": -0.375}, "equal_relaxation_times": {"r²SCAN": -0.452, "PBEsol": -0.453, "LAK": -0.444, "HSE06": -0.472}}, "transverse_magnetoresistance_at_100_T_nm_percent": {"r²SCAN": 0.027, "PBEsol": 0.027, "LAK": 0.027, "HSE06": 0.028}}, "structure_in_r²SCAN": {"conventional_cell": {"lengths_A": [5.5035, 5.5035, 4.4094], "angles_deg": [90.0, 90.0, 120.0]}, "primitive_vectors_A": [[5.5035, 0.0, 0.0], [-2.7517, 4.7662, 0.0], [0.0, 0.0, 4.4094]], "fractional_sites": [["Nb", 0.3333, 0.6667, 0.25], ["Nb", 0.6667, 0.3333, 0.75], ["Rh", 0.8358, 0.6715, 0.25], ["Rh", 0.3285, 0.1642, 0.25], ["Rh", 0.8358, 0.1642, 0.25], ["Rh", 0.1642, 0.3285, 0.75], ["Rh", 0.6715, 0.8358, 0.75], ["Rh", 0.1642, 0.8358, 0.75]]}, "notes_on_the_results": {"doubts": ["In HSE06 the program warned of a possible lower state, with a gap or unpaired spins, though true metals can get that warning too. None was searched for.", "At 0 K, finer settings move r²SCAN's Hall tensor for equal paths by over 5% of its largest component."]}, "run_times": ["r²SCAN relaxation of the crystal, with a search for lower electronic states, in our DFT code (8 atoms): 48 s on 32 vCPUs (AMD EPYC).", "r²SCAN Fermi sheets at 295 K, with their orbits in a magnetic field, in our DFT code, in which at least one calculation stopped for want of memory, 2 runs: 66 to 88 s each on 16 vCPUs (Intel Xeon).", "r²SCAN Fermi sheets at 295 K, with their orbits in a magnetic field, in our DFT code (8 atoms): 241 s on 32 vCPUs (Intel Xeon).", "r²SCAN Fermi sheets at 0 K, with their orbits in a magnetic field, in our DFT code, 2 runs (8 atoms): 53 to 102 s each on 16 vCPUs (AMD EPYC, Intel Xeon).", "PBEsol Fermi sheets at 295 K, with their orbits in a magnetic field, in our DFT code, in which at least one calculation stopped for want of memory: 77 s on 16 vCPUs (Intel Xeon).", "PBEsol Fermi sheets at 295 K, with their orbits in a magnetic field, in our DFT code (8 atoms): 130 s on 16 vCPUs (Intel Xeon).", "LAK Fermi sheets at 295 K, with their orbits in a magnetic field, in our DFT code, in which at least one calculation stopped for want of memory, 2 runs: 62 to 92 s each on 16 vCPUs (AMD EPYC 9755).", "LAK Fermi sheets at 295 K, with their orbits in a magnetic field, in our DFT code (8 atoms): 258 s on 32 vCPUs (AMD EPYC).", "HSE06 Fermi sheets at 295 K, with their orbits in a magnetic field, in our DFT code, in which at least one calculation stopped for want of memory, 2 runs: 61 to 76 s each on 16 vCPUs (AMD EPYC 9755, AMD EPYC 9R45).", "HSE06 Fermi sheets at 295 K, with their orbits in a magnetic field, in our DFT code (8 atoms): 223 s on 32 vCPUs (Intel Xeon).", "r²SCAN with spin–orbit coupling Fermi sheets at 295 K, with their orbits in a magnetic field, in our DFT code, in which at least one calculation stopped for want of memory: 255 s on 16 vCPUs (AMD EPYC).", "r²SCAN with spin–orbit coupling Fermi sheets at 295 K, with their orbits in a magnetic field, in our DFT code (8 atoms): 103 s on 16 vCPUs (AMD EPYC 9R45).", "r²SCAN phonons and their Hall coefficient, in our DFT code (8 atoms): 1,531 s on 32 vCPUs (AMD EPYC 9755).", "r²SCAN Fermi sheets at 295 K, for the sum over their triangles, in our DFT code, 2 runs (8 atoms): 62 to 944 s each on 16 vCPUs (Intel Xeon).", "PBEsol Fermi sheets at 295 K, for the sum over their triangles, in our DFT code (8 atoms): 104 s on 16 vCPUs (Intel Xeon).", "LAK Fermi sheets at 295 K, for the sum over their triangles, in our DFT code, 2 runs (8 atoms): 111 to 610 s each on 16 vCPUs (AMD EPYC, Intel Xeon).", "HSE06 Fermi sheets at 295 K, for the sum over their triangles, in our DFT code, 2 runs (8 atoms): 56 to 1,229 s each on 16 vCPUs (AMD EPYC, Intel Xeon).", "r²SCAN with spin–orbit coupling Fermi sheets at 295 K, for the sum over their triangles, in our DFT code, in which at least one calculation stopped for want of memory: 102 s on 16 vCPUs (Intel Xeon).", "r²SCAN with spin–orbit coupling Fermi sheets at 295 K, for the sum over their triangles, in our DFT code (8 atoms): 100 s on 32 vCPUs (AMD EPYC)."]}